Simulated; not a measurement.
{"formula": "CeMn4S8", "space_group": "R-3m", "property": "orbital make-up of the electronic states", "method": {"name": "r²SCAN, with Löwdin's projections of the states", "program": "our DFT code", "known_error": "In our tests on 61 crystals, our DFT code and VASP agreed within 0.05 eV on a centre and 1 point on a share nine times in ten, but another choice of orbitals often changes a share by 10 to 60% of itself, and typically moves a centre by 0.1 eV, or by 0.3 for an early metal's d and 0.7 for a metal's p."}, "notes": ["Our DFT code projects the states on free atoms' orbitals, made orthogonal by Löwdin's method, and our own script averages over energy, so counts and shares are approximate.", "A shell's centre is the mean energy of the middle 80% of its filled states, over all its element's atoms, and its marks are the means around their 10% and 90% points. Its count includes its share of the bonds, so a formally empty shell has one too.", "Energies are from the Fermi level, and states are counted down to −12 eV, or −17 for Ce 5d and S 3p. A shell may have gaps between its marks, so its centre is a mean and needn't be a level. Weight in a distant band can pull a mark far out, and the centre too.", "Densities of states are of both spins, and are converged to about 5%, except beside narrow peaks and in dips. Those at the Fermi level are averaged over about 0.1 eV, so beside a steep edge they take in its tail.", "The rest of the states lies in shells that aren't named, such as most elements' outer s, or in no orbital, as between the atoms. Most metals' empty p shells aren't projected on, so their neighbours' counts and shares take in part of that weight.", "The d shell of Ce is wide enough to take in part of the neighbours' states, so its weight in the filled states and at the Fermi level can be too high.", "These states are calculated without spin–orbit coupling, which would split Ce 4f.", "The remaining notes are on the crystal's structure and ground state.", "r²SCAN leaves the 4f electron of trivalent Ce at the Fermi level, which can make an insulator a metal. A partly filled 4f shell has several states in r²SCAN, and a calculation can end in one that is up to 0.1 eV per atom above the lowest.", "Without a U, r²SCAN can turn an insulating sulfide or selenide with moments into a metal, as r²SCAN did GaV₄S₈ in our tests, though most such metals had no gap in HSE06 either.", "r²SCAN can give a metal moments that are too large, or that the real one lacks, and can choose the wrong order."], "caution": "The crystal's structure or ground state is in some doubt; see the notes after the results.", "values": {"filled_shells": {"Ce 5d": {"electrons_per_atom": 1.9, "centre_eV": null, "lower_mark_eV": null, "upper_mark_eV": -1.7}, "Ce 4f": {"electrons_per_atom": 1.1, "centre_eV": -1.18, "lower_mark_eV": -3.2, "upper_mark_eV": -0.2}, "Mn 3d": {"electrons_per_atom": 5.3, "centre_eV": -3.55, "lower_mark_eV": -5.0, "upper_mark_eV": -1.6}, "S 3p": {"electrons_per_atom": 4.7, "centre_eV": -3.39, "lower_mark_eV": -5.3, "upper_mark_eV": -1.4}}, "states_at_the_fermi_level_per_eV_per_atom": 0.42, "mean_states_per_eV_per_atom_in_ranges_from_the_fermi_level": {"−1.5 to 0 eV": 0.37, "−0.3 to 0 eV": 0.38, "0 to 0.3 eV": 0.85, "0 to 1.5 eV": 1.03}, "shares_at_the_fermi_level_percent": {"S 3p": 47, "Mn 3d": 33, "Ce 4f": 15, "Ce 5d": 2, "the rest": 4}, "states_at_the_fermi_level_per_eV_per_atom_of_its_element": {"Ce 5d": 0.12, "Ce 4f": 0.81, "Mn 3d": 0.45, "S 3p": 0.32}}, "structure": {"cell": {"a": 7.037, "c": 19.337}, "sites": [["Ce", "3a", 0, 0, 0], ["Mn", "3b", 0, 0, 0.5], ["Mn", "9d", 0.5, 0, 0.5], ["S", "6c", 0, 0, 0.2324], ["S", "18h", 0.1654, 0.8346, 0.0963]], "relaxed_in": "r²SCAN", "starting_structure": "a calculated one from the Alexandria database"}, "ground_state": {"method": "r²SCAN", "program": "our DFT code", "energy_above_hull_meV_per_atom": 73, "magnetic_order": "ferrimagnetic", "kind_of_order_is_decided_in_this_method": false}, "notes_on_the_results": {"notes": ["Part of Ce 5d lies far down, among the s bands, which pull its lower mark down to −13.3 eV, and can pull its centre too, which comes out at −5.24 eV, so neither is given as a value.", "Within 1.5 eV of the Fermi level the density of states, per eV and atom and averaged over about 0.1 eV, is highest (1.78) at +0.80 eV. It stays above half of that from +0.53 to +1.08 eV. Within 1.5 eV of the Fermi level it is lowest (0.16) at −0.95 eV.", "The remaining notes are on the crystal's structure and ground state.", "The magnetic order is undecided, since the lowest states are too close to rank with confidence.", "In its magnetic order, a distortion strains the crystal by up to 0.9% and shifts atoms by up to 0.07 Å, which is averaged out in the structure that is given."]}, "run_times": {"this_property": ["Our DFT code, r²SCAN single point with density of states (13 atoms, 6×6×6 k-mesh, 1,210-point k-mesh for the density of states, spin-polarised): 3.7 min on 16 vCPUs (Intel Xeon)."]}}